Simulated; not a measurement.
{"series": "The residual resistivity of amorphous Ru–P", "what_changes": "the share of P", "about": "These values are gathered from the members' own records, and the series may have further members that aren't given here. A pair of members is compared in the methods that have both. The methods disagree on it if two put it in opposite orders, each by more than any stated margin, and it's otherwise too close to tell if one is within that margin. Signs are counted likewise. A percentage is null where the mean size is within the margin. Agreement between methods doesn't show that they're right.", "quantities": [{"quantity": "the residual resistivity, in µΩ·cm", "methods_and_checks": ["The Kubo–Greenwood formula on plane-wave DFT in VASP, with our own extrapolation from an added scattering rate η to none, in three glasses of about 140 atoms that a learned potential quenched, with their atoms at rest after relaxations by a learned potential and then PBEsol. The cells' scatter leaves a value unsure by several per cent or more, in all the methods alike, so close members' order is unsure. We haven't tested the size of the glass's cell, or the speed of its quench. This method missed its lab check on glasses. r²SCAN (or PBEsol, for one with moments) was off by a factor of 1.5 on average, where our limit for passing is 1.35, against the measured resistivities of 14 amorphous alloys of transition metals with Si, Al or N. It was too low for 12 of them, and sevenfold too low for the richest in Si. It also put two of Ti with Si in the wrong order, among three pairs that differ only in composition. All were of two elements, only one had N, and none had Cu, Ru, Rh, Ir, B, C, O or two transition metals."], "members": [{"member": "20.0 at.% P", "r²SCAN": 129.0, "PBEsol": 125.0, "LDA": 124.0}, {"member": "35.0 at.% P", "r²SCAN": 213.0, "PBEsol": 201.0, "LDA": 199.0}], "agreement": {"margin": 10.0, "all methods": {"on_each_member's_sign": {"agree": 2, "disagree": 0}, "on_each_pair's_order": {"agree": 1, "disagree": 0}}, "PBEsol against r²SCAN": {"on_each_member's_sign": {"agree": 2, "disagree": 0}, "on_each_pair's_order": {"agree": 1, "disagree": 0}, "mean_difference": -8.0, "mean_absolute_difference_as_percent_of_the_mean_size": 4.7, "mean_absolute_difference_in_changes_between_members_as_percent_of_their_mean_size": 9.5}, "LDA against r²SCAN": {"on_each_member's_sign": {"agree": 2, "disagree": 0}, "on_each_pair's_order": {"agree": 1, "disagree": 0}, "mean_difference": -9.5, "mean_absolute_difference_as_percent_of_the_mean_size": 5.6, "mean_absolute_difference_in_changes_between_members_as_percent_of_their_mean_size": 10.7}}}]}